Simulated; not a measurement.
{"film": "amorphous In–Ga oxide (In:Ga = 1:5)", "defect": "an oxygen vacancy", "method": "Plane-wave PAW DFT in VASP 6.6.1, with the potentials In_d, Ga_d_GW, Zn, O and H, at 450 eV, in a periodic amorphous cell of about 72 metal atoms, made self-consistent at the one k-point (¼, ¼, ¼). Each run begins with a rough one in PBEsol, which in a charged cell gives a BRMIX warning, as it starts from neutral atoms. Every run is a single point at a structure that r²SCAN relaxed in our DFT code, in a cell that a learned potential had quenched. A defect's structure is a minimum from a search about one site. It needn't be the lowest there, nor its charge the stable one. The cell has one defect for about 100 O, and a uniform background cancels any charge. Its O are matched to the perfect film's by the least movement, which also names any vacant site, and a distance from the defect is from the nearest of that site and its H. r²SCAN and LAK are meta-GGAs, and HSE06 is a screened hybrid. A quadrupole coupling, as NMR sees it, is C_Q = eQV_zz/h, where V_zz is the largest principal value in size of the electric field gradient at the nucleus, with the atoms at rest and no spin. η is that tensor's asymmetry, from 0 to 1, and near 1 the sign of C_Q means little. Q is 2.85783 for ²H, −25.58 for ¹⁷O, 772 for ¹¹⁵In, 107 for ⁷¹Ga and 122 for ⁶⁷Zn, in mb (Pyykkö, Mol. Phys. 116, 1328, 2018), the last good to 8%. The cores are frozen, so their polarisation is left out. The atoms described are any H, any hydroxyl's O, the nearest metal to any H on metal and, where electrons are trapped, the nearby metal or pair of metals whose spheres gain most s electrons in r²SCAN. Beside an H, those must also match the metals that hold the electrons in our DFT code. If that leaves no O or no metal, the most changed one is added, which is that within 4 Å whose 1s level the defect moves most, up or down. In, Ga and Zn count as bonded to O within 2.65, 2.35 and 2.5 Å, and to H within 2.45, 2.2 and 2.25, and H to O within 1.3.", "film's_making": "The film is modelled by 8 cubic, periodic and stoichiometric cells of 180 atoms, with no surface and no hydrogen of their own. A learned potential cooled each from a melt, at 10 K/ps from 1,900 to 700 K, at no pressure. r²SCAN relaxed the cells to zero pressure, though a cube keeps a shear stress of about 1 GPa, and aged them: it put a vacancy (neutral, and +2) or a proton at each O, or a hydride beside each metal atom, relaxed, undid that and relaxed again, and kept any form that was over 0.04 eV lower with no O–O or metal–metal bond. A wider search can still find lower ones. A sputtered or ALD film isn't made so, and its structure may differ.", "known_errors": "Against PySCF's r²SCAN with all electrons in 11 small molecules, the gradients at In, Ga and Zn were on average 10 to 12% too small with the usual potentials, and 2 to 4% with semicore ones, which free the next s and p shells. With either they were about 4% too small at O, and 3% too large at H. In four cells of amorphous InGaZnO₄, semicore potentials raised In's by 10%, Ga's by 9% and Zn's by 4%. No value here is corrected for that. In five defects' cells with the usual potentials, a cutoff of 600 eV or four k-points moved an element's in r²SCAN by under 1% on average. No larger cell was tried, and no second code has repeated a film.", "lab_check": "Against seven measured couplings of Zn, Ga and O in crystalline oxides and hydroxides, r²SCAN's median miss was 20%, which misses our bar of 15%, LAK's 20% and HSE06's 18%. r²SCAN's were 20 to 26% too small at three Ga, 43% at the one Zn, and up to 17% too large at three O. With semicore potentials, which we tried afterwards, its median miss was 18%. We found none at In or H, or in a film.", "series": "Quadrupole couplings: oxygen vacancies in amorphous In–Ga oxide (In:Ga = 1:5)", "cell": {"name": "cell 6, site 101", "atoms_with_no_defect": "In12 Ga60 O108", "side_Å": 13.13, "film's_density_g/cm³": 5.5}, "charge": "0", "metals_about_the_vacant_site_in_the_perfect_film": "InGa2", "atoms_within_4_Å_of_the_defect_or_described_below,_by_their_numbers_in_this_cell,_xyz_in_Å": "the vacant site: 0.00 0.00 0.00; Ga 24: 0.10 -1.27 0.00; Ga 34: 0.49 0.46 1.67; O 108: 1.53 -0.93 -1.22; In 9: 0.59 0.71 -2.23; O 142: -1.20 -2.18 -0.89; O 75: -2.56 1.29 0.36; O 136: 2.17 1.51 1.25; O 132: 0.56 -2.74 1.05; O 91: 0.87 2.64 -1.13; O 121: -0.38 1.63 2.71; O 145: -1.15 1.83 -2.36; O 86: 1.17 -0.77 2.96; Ga 71: -2.65 1.24 -1.52; Ga 41: -2.95 -1.76 -0.93; Ga 58: 1.82 3.10 0.35; Ga 26: 3.15 -1.64 -0.74; O 162: -0.09 -0.89 -3.52; O 144: -2.85 -0.47 -2.29; O 130: -1.88 -1.67 2.78; O 128: 3.29 -1.53 1.09; Ga 22: -0.90 -3.09 2.10", "nuclei": [{"nucleus": "¹⁷O of atom 142", "is": "the most changed O within 4 Å", "neighbours_(and_how_many_O_each_metal_has)": "Ga at 1.80 Å (4 O), Ga at 1.82 Å (3 O)", "from_the_defect_Å": 2.64, "in_the_perfect_film": "Ga at 1.81 Å (4 O), Ga at 1.86 Å (4 O), Ga at 2.11 Å (5 O)", "moved_from_there_Å": 0.43, "in_the_perfect_film_in_r²SCAN": {"C_Q_MHz": 4.44, "η": 0.74}, "C_Q_MHz": {"r²SCAN": 3.98, "LAK": 3.83, "HSE06": -4.08}, "η": {"r²SCAN": 0.95, "LAK": 0.9, "HSE06": 0.99}}, {"nucleus": "⁷¹Ga of atom 34", "is": "a metal with a share of the trapped electrons", "neighbours": "O at 1.79, 1.91 and 2.03 Å; nearest metal Ga at 2.43 Å", "from_the_defect_Å": 1.8, "in_the_perfect_film": "O at 1.78, 1.85, 1.87 and 1.95 Å; nearest metal Ga at 3.17 Å", "moved_from_there_Å": 0.12, "s_electrons_gained_in_r²SCAN": 0.11, "in_the_perfect_film_in_r²SCAN": {"C_Q_MHz": 21.2, "η": 0.82}, "C_Q_MHz": {"r²SCAN": -35.3, "LAK": -36.1, "HSE06": -37.0}, "η": {"r²SCAN": 0.57, "LAK": 0.57, "HSE06": 0.55}}, {"nucleus": "⁷¹Ga of atom 24", "is": "a metal with a share of the trapped electrons", "neighbours": "O at 1.82, 1.86 and 1.91 Å; nearest metal Ga at 2.43 Å", "from_the_defect_Å": 1.27, "in_the_perfect_film": "O at 1.81, 1.81, 1.84 and 1.86 Å; nearest metal In at 2.94 Å", "moved_from_there_Å": 0.71, "s_electrons_gained_in_r²SCAN": 0.09, "in_the_perfect_film_in_r²SCAN": {"C_Q_MHz": -16.9, "η": 0.5}, "C_Q_MHz": {"r²SCAN": -22.2, "LAK": -23.3, "HSE06": -23.7}, "η": {"r²SCAN": 0.27, "LAK": 0.23, "HSE06": 0.24}}], "other_atoms_within_4_Å": {"columns": "the atom (and its neighbours), its distance from the defect in Å, C_Q in MHz in the perfect film in r²SCAN, the same here in r²SCAN, LAK and HSE06, and η here in r²SCAN", "rows": ["O 108 (InGa2) 2.17 4.48 5.91 5.49 6.15 0.75", "In 9 (5 O, was 6 O) 2.41 -155 -247 -244 -262 0.60", "O 75 (Ga3) 2.89 4.82 4.44 4.24 4.52 0.08", "O 136 (Ga3) 2.92 5.46 5.74 5.38 5.86 0.21", "O 132 (InGa2) 2.99 4.32 3.54 3.29 3.70 0.71", "O 91 (InGa2) 3.00 5.20 5.21 4.88 5.43 0.39", "O 121 (Ga2) 3.18 -5.76 -5.37 -4.97 -5.62 0.62", "O 145 (InGa2) 3.20 4.64 4.99 4.66 5.18 0.21", "O 86 (In2Ga) 3.28 4.80 4.51 4.11 4.75 0.60", "Ga 71 (4 O) 3.30 -19.9 -19.6 -19.6 -20.4 0.34", "Ga 41 (4 O) 3.56 24.7 -22.7 -22.8 -23.6 0.63", "Ga 58 (4 O) 3.61 22.5 22.6 22.5 23.3 0.36", "Ga 26 (4 O) 3.63 5.3 11.0 10.9 11.3 0.31", "O 162 (In2Ga) 3.63 6.09 6.45 6.02 6.68 0.34", "O 144 (Ga3) 3.69 5.48 5.31 5.08 5.44 0.47", "O 130 (InGa2) 3.75 4.28 4.45 4.20 4.58 0.79", "O 128 (InGa2) 3.79 5.45 5.69 5.35 5.88 0.29", "Ga 22 (4 O) 3.85 -15.5 -16.9 -16.8 -17.6 0.40"]}, "run_times": ["r²SCAN ground state, with core levels and field gradients, in VASP, 2 runs (179 to 180 atoms): 628 to 748 s each on 16 vCPUs (Intel Xeon).", "LAK ground state, with core levels and field gradients, in VASP (179 atoms): 848 s on 16 vCPUs (AMD EPYC).", "HSE06 ground state, with core levels and field gradients, in VASP (179 atoms): 2,936 s on 16 vCPUs (AMD EPYC)."]}